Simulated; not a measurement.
{"formula": "C12H20ClN5", "space_group": "P-1", "property": "orbital make-up of the electronic states", "method": {"name": "r²SCAN+rVV10, with Löwdin's projections of the states", "program": "our DFT code", "known_error": "In our tests on 61 crystals, our DFT code and VASP agreed within 0.05 eV on a centre and 1 point on a share nine times in ten, but another choice of orbitals often changes a share by 10 to 60% of itself, and typically moves a centre by 0.1 eV, or by 0.3 for an early metal's d and 0.7 for a metal's p."}, "notes": ["Our DFT code projects the states on free atoms' orbitals, made orthogonal by Löwdin's method, and our own script averages over energy, so counts and shares are approximate.", "A shell's centre is the mean energy of the middle 80% of its filled states, over all its element's atoms, and its marks are the means around their 10% and 90% points. Its count includes its share of the bonds, so a formally empty shell has one too.", "Energies are from the valence-band top, and states are counted down to −12 eV. A shell may have gaps between its marks, so its centre is a mean and needn't be a level. Weight in a distant band can pull a mark far out, and the centre too.", "The shares of the highest filled and the lowest empty state are means over any states that are degenerate with them. Those within 0.3 eV can differ, since a flatter band nearby can outweigh that state.", "The rest of the states lies in shells that aren't named, such as most elements' outer s, or in no orbital, as between the atoms.", "The remaining notes are on the crystal's structure and ground state.", "In a crystal of molecules, the gap in r²SCAN+rVV10 was typically 35 to 45% narrower than by G₀W₀ in our tests."], "caution": "Some of these results are doubtful; see the notes after them.", "values": {"filled_shells": {"C 2p": {"electrons_per_atom": 2.8, "centre_eV": -4.97, "lower_mark_eV": -8.9, "upper_mark_eV": -2.6}, "H 1s": {"electrons_per_atom": 0.7, "centre_eV": -5.0, "lower_mark_eV": -10.1, "upper_mark_eV": -2.6}, "N 2p": {"electrons_per_atom": 3.6, "centre_eV": -3.91, "lower_mark_eV": -9.7, "upper_mark_eV": -0.1}, "Cl 3p": {"electrons_per_atom": 5.1, "centre_eV": -3.2, "lower_mark_eV": -6.6, "upper_mark_eV": -1.8}}, "shares_within_0.3_eV_of_the_valence_band_top_percent": {"N 2p": 80, "C 2p": 11, "H 1s": 7, "the rest": 2}, "shares_within_0.3_eV_of_the_conduction_band_bottom_percent": {"C 2p": 50, "N 2p": 36, "Cl 3p": 3, "H 1s": 3, "the rest": 8}, "shares_of_the_highest_filled_state_percent": {"N 2p": 76, "C 2p": 13, "H 1s": 9, "the rest": 2}, "shares_of_the_lowest_empty_state_percent": {"C 2p": 49, "N 2p": 35, "H 1s": 4, "Cl 3p": 4, "the rest": 9}}, "structure": {"cell": {"a": 8.603, "b": 8.722, "c": 9.182, "alpha": 90.54, "beta": 110.04, "gamma": 94.83}, "sites": [["C", "2i", 0.0232, 0.138, 0.2204], ["C", "2i", 0.0651, 0.0231, 0.8281], ["C", "2i", 0.0602, 0.272, 0.4684], ["C", "2i", 0.0909, 0.3849, 0.6956], ["C", "2i", 0.219, 0.7802, 0.7276], ["C", "2i", 0.253, 0.0181, 0.8951], ["C", "2i", 0.3127, 0.9386, 0.778], ["C", "2i", 0.317, 0.3333, 0.6463], ["C", "2i", 0.3492, 0.8622, 0.3569], ["C", "2i", 0.378, 0.4148, 0.1723], ["C", "2i", 0.4123, 0.5871, 0.1592], ["C", "2i", 0.4312, 0.7147, 0.4094], ["H", "2i", -0.0002, 0.2104, 0.119], ["H", "2i", 0.0188, 0.0765, 0.9114], ["H", "2i", 0.0323, 0.0931, 0.7256], ["H", "2i", 0.1568, 0.1355, 0.2748], ["H", "2i", 0.248, 0.7052, 0.8271], ["H", "2i", 0.2523, 0.7249, 0.6373], ["H", "2i", 0.2852, 0.9537, 1.0021], ["H", "2i", 0.2587, 0.8473, 0.2394], ["H", "2i", 0.2926, 0.009, 0.6761], ["H", "2i", 0.3152, 0.1344, 0.9261], ["H", "2i", 0.2822, 0.8934, 0.4328], ["H", "2i", 0.296, 0.3642, 0.0604], ["H", "2i", 0.296, 0.6414, 0.1215], ["H", "2i", 0.3184, 0.3912, 0.2584], ["H", "2i", 0.3369, 0.6226, 0.4107], ["H", "2i", 0.4458, 0.9255, 0.8272], ["H", "2i", 0.4416, 0.957, 0.3599], ["H", "2i", 0.473, 0.6094, 0.0741], ["H", "2i", 0.4941, 0.3603, 0.2061], ["H", "2i", 0.4777, 0.2686, 0.4741], ["N", "2i", 0.0155, 0.6689, 0.4381], ["N", "2i", 0.04, 0.7905, 0.67], ["N", "2i", 0.2248, 0.2698, 0.5066], ["N", "2i", 0.2534, 0.3939, 0.7491], ["N", "2i", 0.4835, 0.3373, 0.6925], ["Cl", "2i", 0.0007, 0.4527, 0.8261]], "relaxed_in": "r²SCAN+rVV10", "starting_structure": "a measured one from the Crystallography Open Database"}, "ground_state": {"method": "r²SCAN+rVV10", "program": "our DFT code", "energy_above_hull_meV_per_atom": 157, "magnetic_order": "none"}, "notes_on_the_results": {"notes": ["What a shell has below the lowest energy that is counted, as in the 2s bands of N, O and F, is left out, so its count can be short. That limit may run through a band here, so the marks and centres of H 1s may depend on it.", "The remaining notes are on the crystal's structure and ground state.", "Its volume ends 5% smaller than in the measured structure from which it began. The calculation leaves out thermal and zero-point expansion."]}, "run_times": {"this_property": ["Our DFT code, r²SCAN+rVV10 single point with density of states (76 atoms, 3×3×3 k-mesh, 7×7×7 k-mesh for the density of states): 4.7 min on 16 vCPUs (AMD EPYC)."]}}